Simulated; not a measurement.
{"formula": "CaScGe", "space_group": "P4/nmm", "property": "relaxed structure and formation energy", "method": {"name": "r²SCAN", "program": "dft", "known_error": "On alloys and other crystals with few anions or none in our tests, it missed measured formation enthalpies by 0.05 eV per atom and volumes by 1.5% on average. Its competing phases and elements may have used any of our builds. Put on one zero, their energies agreed within 0.13 meV per atom in nine of ten, but about one magnetic run in fifty ended in another state."}, "notes": ["A learned potential took the relaxation's first steps, and DFT finished it. No distortion of lower symmetry was looked for, except any that an order of spins or orbitals brings, so the crystal may be unstable against one.", "The hull is built from a list of measured and predicted phases of these elements, in the same method. Most of those were relaxed by a learned potential and then loosely by DFT, which in a few left the potential's cell as it was.", "In our tests the cohesive energies of 22 transition metals missed by 0.4 eV per atom on average, and a compound carries its elements' errors in proportion.", "The states at the Fermi level are averaged over about 0.1 eV.", "The formation energy is relative to fcc Ca, hcp Sc (ferromagnetic in r²SCAN, unlike the real metal; the moments lower that metal by about 40 meV per Sc atom) and diamond Ge.", "Our list of phases has no other structure of this formula, so none was compared.", "r²SCAN can give a metal moments that are too large, or that the real one lacks, and can choose the wrong order."], "structure": {"origin_choice": 2, "cell": {"a": 4.432, "c": 7.6}, "sites": [["Ca", "2c", 0.25, 0.25, 0.3557], ["Sc", "2a", 0.75, 0.25, 0], ["Ge", "2c", 0.25, 0.25, 0.766]], "relaxed_in": "r²SCAN", "before_relaxation": {"source": "a calculated one from the Alexandria database", "space_group": "P4/nmm", "origin_choice": 2, "cell": {"a": 4.454, "c": 7.615}, "sites": [["Ca", "2c", 0.25, 0.25, 0.3557], ["Sc", "2a", 0.75, 0.25, 0], ["Ge", "2c", 0.25, 0.25, 0.7669]]}}, "values": {"formation_energy_eV_per_atom": -0.741, "energy_above_hull_meV_per_atom": 38, "cohesive_energy_eV_per_atom": 4.07, "band_gap_eV": 0.0, "states_at_fermi_level_per_eV_per_atom": 0.14, "unenhanced_sommerfeld_coefficient_mJ_per_K2_per_mol_of_atoms": 0.32, "density_g_per_cm3": 3.51, "volume_Å3_per_atom": 24.88, "magnetic_order": "ferromagnetic", "kind_of_order_is_decided_in_this_method": true, "net_moment_μB_per_formula_unit": 1.0, "dimensions_of_bonding": 3, "is_polar": false, "nearest_neighbours_Å": {"Sc–Ge": 2.84, "Ca–Ge": 3.12}, "neighbours": {"Ca": "5 Ge (1 at 3.12 and 4 at 3.27 Å), 4 Sc at 3.50 Å and 4 Ca at 3.82 Å", "Sc": "4 Ge at 2.84 Å, 4 Sc at 3.13 Å and 4 Ca at 3.50 Å", "Ge": "4 Sc at 2.84 Å and 5 Ca (1 at 3.12 and 4 at 3.27 Å)"}, "lowest_mixture_of_other_formulas": [{"formula": "Sc5Ge3", "space_group": "P6_3/mcm", "share_of_atoms": 0.533, "formation_energy_eV_per_atom": -0.919, "structure_is_from": "the Materials Project"}, {"formula": "Ca2Ge", "space_group": "Pnma", "share_of_atoms": 0.4, "formation_energy_eV_per_atom": -0.723, "structure_is_from": "the Materials Project"}, {"formula": "Ca", "share_of_atoms": 0.067}], "energy_above_that_mixture_meV_per_atom": 38}, "notes_on_the_results": {"notes": ["It has no gap, as the valence and conduction bands overlap, by at least 0.41 eV."]}, "run_times": {"relaxation_and_ground_state": ["The learned potential PET-MAD, first guess at the structure, which DFT may not use (6 atoms): 9 s on 4 vCPUs (AMD EPYC).", "r²SCAN single point, 9 runs: from 5 s (6 atoms, 294 k-points, light settings) to 20 s (6 atoms, 576 k-points, spin-polarised) on 4 vCPUs (AMD EPYC), summing to 1.9 min.", "r²SCAN single point, 6 runs (spin-polarised): from 8 s (12 atoms, 150 k-points, light settings) to 18 s (24 atoms, 96 k-points, light settings) on 16 vCPUs (AMD EPYC), summing to 75 s.", "r²SCAN relaxation (6 atoms, 294 k-points, spin-polarised, 5 steps): 8 s on 16 vCPUs (AMD EPYC).", "r²SCAN single point (6 atoms, 294 k-points, spin-polarised, light settings): 39 s on 4 vCPUs (AMD EPYC).", "r²SCAN single point with band energies, 2 runs (6 atoms, 576 k-points, spin-polarised): 13 s (bands at 160 k-points) and 18 s (bands at 451 k-points) on 16 vCPUs (AMD EPYC).", "r²SCAN single point with band energies, 3 runs (6 atoms, 576 k-points, spin-polarised): from 19 s (bands at 13 k-points) to 19 s (bands at 3 k-points) on 4 vCPUs (AMD EPYC), summing to 57 s.", "Together these used 45 vCPU-minutes."]}}